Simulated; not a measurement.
{"formula": "Pd3P2S8", "space_group": "P-3m1", "property": "self-trapping of a carrier as a small polaron", "of": {"carrier": "hole"}, "method": {"name": "r²SCAN+rVV10 supercell at one k-point, searched from several distortions in PBEsol, with the carrier's self-interaction avoided by taking its energy from an orbital of the distorted, neutral cell and its forces from a run with a twentieth of it", "program": "VASP 6.6.1, with our DFT code for the permittivities", "known_error": "In 34 cases in oxides and halides, of which only three were free holes, it agreed with measurement on whether a carrier traps itself."}, "notes": ["A starting distortion around a single atom was calculated for Pd and S, and for no other element. Much of the valence-band top lies on Pd.", "The remaining notes are on the crystal's structure and ground state.", "The gap in r²SCAN+rVV10 is typically 20 to 30% too narrow, by our tests."], "values": {"trapping_energy_eV": 0.0}, "structure": {"cell": {"a": 6.882, "c": 7.242}, "sites": [["Pd", "3e", 0.5, 0, 0], ["P", "2d", "1/3", "2/3", 0.3333], ["S", "2d", "1/3", "2/3", 0.5972], ["S", "6i", 0.1794, 0.8206, 0.1872]], "relaxed_in": "r²SCAN+rVV10", "starting_structure": "a measured one from the Crystallography Open Database"}, "ground_state": {"method": "r²SCAN+rVV10", "program": "our DFT code", "energy_above_hull_meV_per_atom": 0, "magnetic_order": "none"}, "notes_on_the_results": {"notes": ["The supercell has 52 atoms, and its images lie 10.0 Å apart. In that cell, at one mean-value k-point, away from Γ, VASP relaxed six starting distortions with PBEsol, in which none bound the hole, and then the likeliest of them with r²SCAN+rVV10. In r²SCAN+rVV10, at that k-point, the undistorted cell's highest filled orbital is 84% on Pd and 15% on S, counting only what lies within spheres about the atoms.", "No self-trapped hole was found. From the likeliest starting structure it spread too far to count as localised in both functionals, even when the forces that it exerts on the atoms were artificially increased. So the trapping energy is given as 0. A large polaron, wider than the cell, isn't ruled out."]}, "run_times": {"this_property": ["Our DFT code, r²SCAN single point, 2 runs (13 atoms): 10 s (48 k-points) and 12 s (144 k-points) on 4 vCPUs (AMD EPYC).", "Our DFT code, r²SCAN single point with band energies, 2 runs (13 atoms, 48 k-points): 9 s (bands at 19 k-points) and 13 s (bands at 40 k-points) on 4 vCPUs (AMD EPYC).", "Our DFT code, r²SCAN DFPT Γ-point phonons, permittivity and Born charges with their ground state (13 atoms, 4×4×4 k-mesh, further k-points of its own for the field's response): 40 s on 16 vCPUs (AMD EPYC)."]}}